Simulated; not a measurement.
{"formula": "Sc4GeSbTe2", "space_group": "P2/m", "property": "electric field gradients and quadrupole couplings", "method": {"name": "r²SCAN", "program": "dft", "known_error": "In our tests on 74 crystals, 83 quadrupole couplings of various elements lay typically 10% from the measured ones, and within 25% four times in five, though small ones can be far off."}, "notes": ["The gradients are for atoms at rest. Vzz is the tensor's principal value of largest size. A coupling is the size of eQVzz/h, for the isotope's tabulated quadrupole moment Q (Stone, IAEA, INDC(NDS)-0833, 2021). A site's number counts its element's sites in the structure's order.", "Spin–orbit coupling is left out, which can move the gradients at and beside Sb and Te. In our tests it moved some heavy elements' by next to nothing, and Bi's in Bi₂Se₃ by over half."], "caution": "Some of these results are doubtful; see the notes after them.", "structure": {"cell": {"a": 7.105, "b": 4.087, "c": 7.146, "beta": 109.22}, "sites": [["Sc", "2m", 0.2415, 0, 0.7719], ["Sc", "2n", 0.2274, 0.5, 0.2216], ["Ge", "1a", 0, 0, 0], ["Sb", "1e", 0.5, 0.5, 0], ["Te", "1f", 0, 0.5, 0.5], ["Te", "1g", 0.5, 0, 0.5]], "relaxed_in": "r²SCAN", "starting_structure": "a calculated one from the Alexandria database"}, "values": {"sites": {"Sc1": {"Vzz_1e21_V_per_m2": -0.51, "asymmetry": 0.36, "isotope": "45Sc", "quadrupole_coupling_size_MHz": 2.69, "highest_NQR_line_MHz": 0.57}, "Sc2": {"Vzz_1e21_V_per_m2": 0.37, "asymmetry": 0.7, "isotope": "45Sc", "quadrupole_coupling_size_MHz": 1.96, "highest_NQR_line_MHz": 0.398}, "Ge": {"Vzz_1e21_V_per_m2": 0.6, "asymmetry": 0.31, "isotope": "73Ge", "quadrupole_coupling_size_MHz": 2.82, "highest_NQR_line_MHz": 0.467}, "Sb": {"Vzz_1e21_V_per_m2": -0.74, "asymmetry": 0.53, "Vzz_axis": "towards a neighbouring Sc", "isotope": "121Sb", "quadrupole_coupling_size_MHz": 9.73, "highest_NQR_line_MHz": 2.78}, "Te1": {"Vzz_1e21_V_per_m2": -2.56, "asymmetry": 0.56}, "Te2": {"Vzz_1e21_V_per_m2": -2.52, "asymmetry": 0.29}}}, "ground_state": {"method": "r²SCAN", "program": "dft", "energy_above_hull_meV_per_atom": 15, "magnetic_order": "none"}, "notes_on_the_results": {"notes": ["By Löwdin's projections, Sb's p orbital along the axis of Vzz holds 1.37 electrons, and the two across it 1.37 each on average. These counts move charge from anions to cations, so they compare only between sites with like neighbours, and to about 0.03 electron. In our tests an imbalance of under 0.2 electron followed the gradient poorly.", "At Sc1, Sc2, Ge, Te1 and Te2, a coarser mesh of k-points may change the gradient by up to a quarter, or by 0.04 × 10²¹ V/m² where it is small."]}, "run_times": {"this_property": ["r²SCAN single point with electric field gradients, 2 runs (8 atoms): 22 s (960 k-points) and 34 s (1,920 k-points) on 16 vCPUs (AMD EPYC).", "r²SCAN single point (8 atoms, 420 k-points): 16 s on 16 vCPUs (AMD EPYC).", "Together these used 19 vCPU-minutes."]}}